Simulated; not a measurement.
{"material": "amorphous Si₂Y₂O₇ on InGaAs₂", "family": "amorphous insulators on silicon, germanium and other cubic channels", "design": {"channel": "InGaAs2", "host": "Y", "guest": "Si", "share": 0.5, "nitrogen": 0}, "what": "band alignment of amorphous Si₂Y₂O₇ and InGaAs₂(001), as the mean of 10 stacks", "method": "A stack is periodic, with two abrupt interfaces on InGaAs₂(001), and has no native oxide, interlayer, hydrogen or fixed charge. Both of the channel's faces end in Ga and In. The insulator has just enough extra anions to take the electrons of the faces' cut bonds. The channel is an unstrained, ordered cell of eight atoms, and not a random alloy. The insulator was melted and quenched between the faces by the learned potential PET-MAD, with every mass set to 25 u, under restraints that keep the channel whole, its back bonds free of anions, the anions apart and the film unpolarised. Then r²SCAN relaxed it for up to about eight steps at one k-point, with the channel's inner planes held, and lined up the two sides by the potentials at their atoms. The insulator's edges are medians over 6 cells of the glass alone, which PET-MAD quenched and r²SCAN relaxed. They are from PBE0 with 1/ε∞ of exact exchange, in one snapshot of PET-MAD's zero-point and 300 K vibrations. The channel's edges are HSE06's at r²SCAN's lattice, with the valence edge raised as spin–orbit coupling raises r²SCAN's. The code is our DFT code, but for the channel's lattice and spin–orbit shift and the glass's ε∞, which are VASP's. The optical permittivity is from r²SCAN in VASP.", "check_against_measurements": {"summary": "This method failed its check, against internal photoemission from one group on 12 channels and photoemission from seven groups on silicon. Between channels, a change in the insulator's conduction edge over the channel's valence edge was 0.68 eV off (root mean square), where 0.5 was allowed and predicting no change gives 0.70. A change of insulator was 0.69 eV off for electrons, against 0.64, and 0.87 for holes, against 0.92. Without silica, both were about twice as far off as predicting no change. Against internal photoemission, the conduction edges of insulators other than silica lay 0.5 eV too low on silicon, on average, and 0.5 eV too high on germanium. Barriers for holes were 0.7 eV too high on average, and Al₂O₃'s and HfO₂'s on silicon 0.9 to 2.3 eV too high. Nine of the alloy channels weren't compared, SiGe among them. The channel's gap, which the barrier for electrons subtracts, is unchecked, as are the density, the permittivity and the bonds.", "properties": {}}, "caveats": ["The potential feels no long-range field, and it sets where the ions near the interface end up, and so the interface's dipole. Melting eight pairs again in r²SCAN moved their mean barriers by up to 0.7 eV, and the standard errors leave that out.", "A stack has a gap if r²SCAN gives it over 0.3 eV at its one k-point. The others are averaged in, and the mean is unsound if they are the majority.", "By our own rule, a cell is partly crystallised if its cations' strongest Bragg peak is over half a perfect crystal's. Glassy ones have 0.15 to 0.4 of it, and some lie between.", "The hybrid's gaps of these glasses can miss those of real films by about 2 eV either way. Silica's is 9.9 eV against a measured 8.9 (Afanas'ev and Stesmans, 2000)."], "percent_of_stacks_with_a_gap": 100.0, "channel_gap_ev": 0.52, "values": {"electron_barrier_ev": 3.57, "hole_barrier_ev": 3.207, "insulator_gap_ev": 7.298, "density_g_cm3": 3.715, "optical_permittivity": 2.924}, "standard_errors_of_sampling": {"electron_barrier_ev": 0.112, "hole_barrier_ev": 0.126, "insulator_gap_ev": 0.095, "density_g_cm3": 0.032, "optical_permittivity": 0.026}, "standard_deviation_between_stacks_ev": 0.318, "with_the_glass_edges_from": {"r2scan": {"electron_barrier_ev": 2.756, "hole_barrier_ev": 1.554}, "hse06": {"electron_barrier_ev": 3.045, "hole_barrier_ev": 2.323}, "dielectric_dependent_pbe0_at_rest": {"electron_barrier_ev": 3.662, "hole_barrier_ev": 3.345}}, "partly_crystallised_but_counted_with_the_rest": {"stacks": "0 of 10", "cells_of_the_glass": "0 of 6"}, "definitions": "The barrier for holes is the channel's valence edge less the insulator's, and that for electrons is the insulator's conduction edge less the channel's. By our own rule, the glass's valence edge passes over one filled level for every 20 anions, which in oxides usually puts it 0.2 to 0.7 eV under the highest, and with nitrogen can put it further. Its conduction edge passes over up to as many empty levels that are spread over fewer than ten atoms.", "run_times": ["r²SCAN and HSE06 on the channel's crystal in our DFT code (8 atoms): 279 s on 16 vCPUs (AMD EPYC).", "melt, quench and vibrations of the glass with PET-MAD, 6 runs (110 atoms): 1,613 to 2,934 s each on 4 vCPUs (AMD EPYC).", "r²SCAN relaxation of the glass in our DFT code, 6 runs (110 atoms): 93 to 789 s each on 16 vCPUs (AMD EPYC, Intel Xeon).", "levels of the glass in our DFT code, once with HSE06 and twice with dielectric-dependent PBE0, 6 runs (110 atoms): 239 to 396 s each on 16 vCPUs (AMD EPYC, Intel Xeon).", "melt and quench of the insulator on the channel with PET-MAD, 10 runs (243 atoms): 724 to 1,472 s each on 16 vCPUs (AMD EPYC, Intel Xeon).", "r²SCAN relaxation of the stack in our DFT code, 10 runs (243 atoms): 233 to 810 s each on 16 vCPUs (AMD EPYC, Intel Xeon)."]}